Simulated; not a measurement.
{"formula": "Rb2KPuO5", "space_group": "Immm", "property": "magnetic ordering temperature, exchange couplings and magnons", "method": {"name": "r²SCAN+U (U = 1 eV on Pu) fit to collinear orders' energies, with a classical Monte Carlo", "program": "The DFT code and UppASD 6.0.2", "known_error": "Our tests had too few crystals with such spins to give its error."}, "notes": ["The couplings are from the energies of collinear orders, with the relaxed crystal held. 16 runs were made, in cells of up to 36 atoms. The k-meshes have 15 to 36 points.", "The Curie–Weiss temperature is much rougher than an ordering temperature, and can have the wrong sign where couplings compete.", "With the same couplings, quantum spins S would have mean-field and Curie–Weiss temperatures (S + 1)/S times as large as these classical ones.", "With a U the couplings and magnons may still be too strong. Classical spins order too low, which can hide that in the temperature.", "The remaining notes are on the crystal's structure and ground state.", "With spin–orbit coupling a gap in r²SCAN+U is usually too narrow, so it needn't be nearer the real one than the gap without.", "r²SCAN+U can choose the wrong magnetic order, or give one to a crystal that really has none."], "caution": "Some of these results are doubtful; see the notes after them.", "values": {"neel_temperature_K": null}, "structure": {"cell": {"a": 4.308, "b": 6.183, "c": 12.96}, "sites": [["Rb", "4i", 0, 0, 0.2767], ["K", "2b", 0, 0.5, 0.5], ["Pu", "2d", 0.5, 0, 0.5], ["O", "2c", 0.5, 0.5, 0], ["O", "8l", 0, 0.2805, 0.1061]], "relaxed_in": "r²SCAN+U (U = 1 eV on Pu)", "starting_structure": "a calculated one from the Alexandria database"}, "ground_state": {"method": "r²SCAN+U", "program": "dft", "energy_above_hull_meV_per_atom": 6, "magnetic_order": "antiferromagnetic"}, "notes_on_the_results": {"notes": ["Because of the f moments of Pu, none of the figures below is given as a value.", "They are fitted to E = −Σ J e·e over pairs of unit vectors, so a positive J favours parallel spins. There are 5 couplings, out to 8.6 Å, which take in those of longer bonds. The fit misses the energies by 0.01 meV per spin, where those energies span 10 meV per spin. The spins are Pu 1.0 μB, by the orders' net moments. Spin–orbit coupling is left out, and the functional describes the f moments of Pu badly, so what follows may be far from the truth.", "The chief couplings in meV, each with the first atom's number of such neighbours and how their spins lie: Pu–Pu −5.06 (2 at 4.31 Å, opposed), −0.01 (2 at 6.18 Å, opposed), 0.00 (8 at 7.50 Å, half opposed), 0.00 (4 at 7.54 Å, parallel), −0.02 (2 at 8.62 Å, parallel).", "All of one atom's couplings add up to: Pu +10.1 meV. In such a sum each counts as positive where it favours this order. In the model, parallel spins lie 10 meV per spin above this order, with the structure held.", "In the model this order is stable against every small turn, so no spiral, canting or other order lies lower.", "In a classical Monte Carlo (UppASD) it orders at 1.8 K, against 39 K in mean field. Its couplings of over a twentieth of the strongest join the spins only into chains. The Monte Carlo's figure then rests on what little holds the order together, and on the shape of the sample that was simulated, so it isn't given as a value. Whether and where the real crystal orders would also depend on quantum fluctuations and on the anisotropy, which is left out. The Curie–Weiss temperature is −39 K for these classical spins.", "Magnons, by UppASD's linear spin-wave theory without anisotropy: their band is 20 meV wide, and long waves travel at 13 km/s in the fastest direction. The long waves' speed in the slowest direction couldn't be settled.", "The remaining notes are on the crystal's structure and ground state.", "The ground state's moments on plutonium are the spins alone, without the orbital moments that spin–orbit coupling brings. The real moments on plutonium, and their order, may be quite different, or they may vanish."]}, "run_times": {"this_property": ["r²SCAN+U single point, 8 runs (18 atoms, spin-polarised): from 41 s to 67 s (both of those: 30 k-points) on 4 vCPUs (Intel Xeon), summing to 7.2 min.", "r²SCAN+U single point, 8 runs (36 atoms, spin-polarised): from 30 s (15 k-points) to 67 s (24 k-points) on 16 vCPUs (Intel Xeon), summing to 6.5 min.", "UppASD, classical Heisenberg Monte Carlo temperature scan with the model's ground state and spin waves (2 spins and 18 couplings per cell, supercells of some thousands of spins): 25 s on 16 vCPUs (AMD EPYC).", "Together these used 2.3 vCPU-hours."]}}